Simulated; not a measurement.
{"formula": "Ti2PdC", "space_group": "R3m", "property": "relaxed structure and formation energy", "method": {"name": "r²SCAN", "program": "dft", "known_error": "On alloys and other crystals with few anions or none in our tests, it missed measured formation enthalpies by 0.05 eV per atom and volumes by 1.5% on average. Its competing phases and elements may have used any of our builds. Put on one zero, their energies agreed within 0.13 meV per atom in nine of ten, but about one magnetic run in fifty ended in another state."}, "notes": ["A learned potential took the relaxation's first steps, and DFT finished it. No distortion of lower symmetry was looked for, except any that an order of spins or orbitals brings, so the crystal may be unstable against one.", "The hull is built from a list of measured and predicted phases of these elements, in the same method. Most of those were relaxed by a learned potential and then loosely by DFT, which in a few left the potential's cell as it was.", "In our tests the cohesive energies of 22 transition metals missed by 0.4 eV per atom on average, and a compound carries its elements' errors in proportion.", "The states at the Fermi level are averaged over about 0.1 eV.", "A label such as Ti1 counts that element's sites, in the structure's order.", "Our list of phases has no other structure of this formula, so none was compared."], "caution": "Some of these results are doubtful; see the notes after them.", "structure": {"cell": {"a": 3.027, "c": 19.86}, "sites": [["Ti", "3a", 0, 0, 0], ["Ti", "3a", 0, 0, 0.2149], ["Pd", "3a", 0, 0, 0.4409], ["C", "3a", 0, 0, 0.608]], "relaxed_in": "r²SCAN", "before_relaxation": {"source": "a calculated one from the Alexandria database", "space_group": "R3m", "cell": {"a": 3.031, "c": 20.144}, "sites": [["Ti", "3a", 0, 0, 0], ["Ti", "3a", 0, 0, 0.2162], ["Pd", "3a", 0, 0, 0.4419], ["C", "3a", 0, 0, 0.6088]]}}, "values": {"formation_energy_eV_per_atom": -0.743, "energy_above_hull_meV_per_atom": 66, "cohesive_energy_eV_per_atom": 6.01, "band_gap_eV": 0.0, "states_at_fermi_level_per_eV_per_atom": 0.85, "unenhanced_sommerfeld_coefficient_mJ_per_K2_per_mol_of_atoms": 2.0, "density_g_per_cm3": 6.77, "volume_Å3_per_atom": 13.13, "magnetic_order": "ferromagnetic", "kind_of_order_is_decided_in_this_method": false, "net_moment_μB_per_formula_unit": 0.39, "dimensions_of_bonding": 3, "is_polar": true, "nearest_neighbours_Å": {"Ti–C": 2.1, "Ti–Pd": 2.76}, "neighbours": {"Ti1": "3 C at 2.10 Å, 3 Pd at 2.76 Å and 9 Ti (3 at 2.93 and 6 at 3.03 Å)", "Ti2": "3 C at 2.11 Å, 3 Pd at 2.76 Å and 9 Ti (3 at 2.93 and 6 at 3.03 Å)", "Pd": "6 Ti at 2.76 Å and 6 Pd at 3.03 Å", "C": "6 Ti (3 at 2.10 and 3 at 2.11 Å) [CTi₆ octahedron]"}, "lowest_mixture_of_other_formulas": [{"formula": "Ti3C2", "space_group": "Fddd", "share_of_atoms": 0.417, "formation_energy_eV_per_atom": -0.903, "structure_is_from": "Alexandria"}, {"formula": "Ti3Pd5", "space_group": "P4/mmm", "share_of_atoms": 0.4, "formation_energy_eV_per_atom": -0.63, "structure_is_from": "the Materials Project"}, {"formula": "Ti6C5", "space_group": "C2/m", "share_of_atoms": 0.183, "formation_energy_eV_per_atom": -0.984, "structure_is_from": "Alexandria"}], "energy_above_that_mixture_meV_per_atom": 66}, "notes_on_the_results": {"notes": ["Through its 3 C, each Ti shares edges with 3 Ti, and corners with 9 Ti (Ti–C–Ti 92 to 179°). That count leaves out Pd.", "The formation energy is relative to ω-Ti (lower in r²SCAN than its usual form), fcc Pd (ferromagnetic in r²SCAN, unlike the real metal; the moments lower that metal by about 10 meV per Pd atom) and graphite.", "The magnetic order is undecided, since the lowest states are too close to rank with confidence. DFT often gives a metal weak moments that the real one lacks, so this one's may not be real."]}, "run_times": {"relaxation_and_ground_state": ["The learned potential PET-MAD, first guess at the structure, which DFT may not use (4 atoms): 9 s on 4 vCPUs (Intel Xeon).", "r²SCAN single point, 8 runs: from 9 s (4 atoms, 722 k-points, light settings) to 17 s (8 atoms, 361 k-points, spin-polarised, light settings) on 4 vCPUs (Intel Xeon), summing to 1.9 min.", "r²SCAN single point (8 atoms, 392 k-points, spin-polarised, light settings): 15 s on 16 vCPUs (Intel Xeon).", "r²SCAN relaxation (4 atoms, 784 k-points, 6 steps): 19 s on 4 vCPUs (Intel Xeon).", "r²SCAN relaxation, 2 runs (4 atoms, 4,624 k-points): 24 s (7 steps) and 40 s (spin-polarised, 6 steps) on 16 vCPUs (Intel Xeon).", "r²SCAN single point with band energies (4 atoms, 4,624 k-points, bands at 438 k-points, spin-polarised): 36 s on 16 vCPUs (Intel Xeon).", "Together these used 40 vCPU-minutes."]}}